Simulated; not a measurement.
{"formula": "KSn2VF8", "space_group": "P-1", "property": "magnetic ordering temperature, exchange couplings and magnons", "method": {"name": "r²SCAN+U+rVV10 (U = 1 eV on V) fit to collinear orders' energies, with a classical Monte Carlo", "program": "The DFT code and UppASD 6.0.2", "known_error": "On oxides and fluorides with a U it was mostly too low, and came within a quarter of the measured ordering temperature for 7 of 9 in our first test but only 1 of 11 in a second, where it gave 0.1 to 2 times the measured one, and it was far too high for a ferromagnetic iodide."}, "notes": ["These values belong to the calculated collinear order, which may well not be the real one, and another order would have others.", "The couplings are from the energies of collinear orders, with the relaxed crystal held. 14 runs were made, in cells of up to 24 atoms. The k-meshes have 30 to 36 points.", "They are fitted to E = −Σ J e·e over pairs of unit vectors, so a positive J favours parallel spins. There are 7 couplings, out to 9.3 Å, which take in those of longer bonds. The fit has no separate term for 2 bonds within that reach, the shortest at 7.37 Å, so their couplings are either missing or taken in by others. They have as many terms as there are energies, so nothing tests the fit.", "The Curie–Weiss temperature is much rougher than an ordering temperature, and can have the wrong sign where couplings compete.", "A coupling's neighbours are the number of such pairs that an atom of its first site has, on average.", "With the same couplings, quantum spins S would have mean-field and Curie–Weiss temperatures (S + 1)/S times as large as these classical ones.", "With a U the couplings and magnons may still be too strong. Classical spins order too low, which can hide that in the temperature.", "The values leave out spin–orbit coupling.", "The remaining notes are on the crystal's structure and ground state.", "In our tests on five chlorides and bromides, the gap in r²SCAN with a U was up to 1.5 eV too narrow. We have tested no fluoride, whose gap may be several eV too narrow.", "r²SCAN+U+rVV10 can choose the wrong magnetic order, or give one to a crystal that really has none."], "caution": "Some of these results are doubtful; see the notes after them.", "structure": {"cell": {"a": 5.296, "b": 5.056, "c": 7.036, "alpha": 95.89, "beta": 97.25, "gamma": 90.75}, "sites": [["K", "1a", 0, 0, 0], ["Sn", "2i", 0.5044, 0.5011, 0.2624], ["V", "1b", 0, 0, 0.5], ["F", "2i", 0.028, 0.289, 0.3528], ["F", "2i", 0.2604, 0.1563, 0.7227], ["F", "2i", 0.2591, 0.832, 0.3618], ["F", "2i", 0.2841, 0.5895, 0.0065]], "relaxed_in": "r²SCAN+U+rVV10 (U = 1 eV on V)", "starting_structure": "a calculated one from the Alexandria database"}, "values": {"curie_temperature_K": 0.37, "mean_field_temperature_K": 0.77, "curie_weiss_temperature_K": 0.77, "model_keeps_the_order": true, "magnon_bandwidth_meV": 0.37, "mean_spins_with_what_they_induce_μB": {"V": 2.0}, "chief_couplings": [{"pair": "V–V", "distance_Å": 5.06, "neighbours": 2, "J_meV": 0.01}, {"pair": "V–V", "distance_Å": 5.3, "neighbours": 2, "J_meV": 0.06}, {"pair": "V–V", "distance_Å": 7.04, "neighbours": 2, "J_meV": 0.0}, {"pair": "V–V", "distance_Å": 7.27, "neighbours": 2, "J_meV": 0.02}, {"pair": "V–V", "distance_Å": 8.23, "neighbours": 2, "J_meV": 0.0}, {"pair": "V–V", "distance_Å": 8.26, "neighbours": 2, "J_meV": 0.0}, {"pair": "V–V", "distance_Å": 9.26, "neighbours": 2, "J_meV": 0.0}]}, "ground_state": {"method": "r²SCAN+U+rVV10", "program": "dft", "energy_above_hull_meV_per_atom": 34, "magnetic_order": "ferromagnetic", "kind_of_order_is_decided_in_this_method": false}, "notes_on_the_results": {"notes": ["All of one atom's couplings add up to: V +0.20 meV.", "In the model this order is stable against every small turn, so no spiral, canting or other order lies lower.", "In one direction its order has next to no stiffness, since its layers or chains are hardly coupled or since couplings cancel, and a lone layer or chain of such spins never quite orders. So the Monte Carlo's figure is only an estimate: the temperature at which the order spreads across the finite sample that was simulated, or across one of its layers. Whether and where the real crystal orders would depend on its anisotropy and on quantum fluctuations, which are left out.", "The magnons are from linear spin-wave theory without anisotropy, and the long waves' energy doesn't go as the square of their wavevector, so no stiffness is given for them.", "The remaining notes are on the crystal's structure and ground state.", "The crystal's relaxation moved far from the starting structure.", "The crystal's strongest bonds, judged by their lengths, formed layers before its relaxation, and now form a three-dimensional network.", "The magnetic order is undecided, since the lowest states are too close to rank with confidence."]}, "run_times": {"this_property": ["r²SCAN+U+rVV10 single point, 14 runs (24 atoms, spin-polarised): from 9 s (36 k-points) to 21 s (32 k-points) on 16 vCPUs, summing to 3.1 min.", "UppASD, classical Heisenberg Monte Carlo temperature scan with the model's ground state and spin waves (1 spin and 7 couplings per cell, supercells of some thousands of spins): 15 s on 16 vCPUs (Intel Xeon).", "Together these used 53 vCPU-minutes."]}}